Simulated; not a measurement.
{"reaction": "AlCl2(iPr-amd) → AlCl2 + iPr-amd", "what": "Loss of iPr-amd from dichloro(N,N'-diisopropylacetamidinato)aluminium as a radical, in the gas", "ligands": {"iPr-amd": "N,N'-diisopropylacetamidinato"}, "about": "Each species is calculated as one uncharged molecule in vacuum, in its lowest form found, whatever its form in a real solid, liquid or vapour. Molecules are chosen to fill series, and some have never been made.", "series": ["Loss of iPr-amd from MCl2(iPr-amd) as a radical, in the gas", "Loss of X from AlCl2X as a radical, in the gas", "Loss of iPr-amd from Al(iPr-amd)Z2 as a radical, in the gas"], "method": {"program": "The DFT code, in Gaussian basis sets, with all electrons and scalar relativity (X2C).", "structures": "Shapes, conformers and spins were searched with the learned potential OrbMol-v2. The lowest few of each spin were then relaxed in PBE0-D3(BJ), which also gave the harmonic vibrations. That used x2c-TZVPPall on C and H, and the energies' basis on other atoms.", "energies": "Single points on those structures, each with a search for lower electronic states, in x2c-TZVPPall (quadruple zeta from K on) with added diffuse functions, and with no counterpoise correction. Open shells are unrestricted, and so is a singlet where that lowers it. Each species has the spin that is lowest in ωB97M-V, which is the main method. ωB97M(2) is a double hybrid.", "CCSD(T)": "On restricted Hartree–Fock orbitals, in x2c-TZVPPall, plus MP2's change on going to x2c-QZVPPall with added diffuse functions. Hf to Hg instead have cc-pwCVTZ-PP and cc-pwCVQZ-PP, with core potentials. The valence is correlated, with any shells just under it, and the rest is frozen. It isn't extrapolated to a complete basis.", "thermal_terms": "An ideal gas at 1 bar, of rigid rotors with PBE0-D3(BJ)'s unscaled harmonic vibrations. The entropy of modes under about 100 cm⁻¹ is damped by Grimme's formula. Only one conformer counts, so entropies and free energies of floppy molecules are rough. All the methods share these terms, and the spin–orbit shift.", "charges_and_bond_orders": "Intrinsic charges and spin populations come from the DFT code's own form of intrinsic atomic orbitals, and bond orders are Wiberg–Mayer indices in similar orbitals.", "spin_orbit_coupling": "Only degenerate radicals' first-order lowering is counted, from their PBE0 orbitals, or for a free atom from the DFT code's built-in PBE atom."}, "check_against_measurements": "This reaction counts as unchecked, as the check had too few cases like it. On 36 measured main-group bond enthalpies (nearly all to H, halogens or alkyls, and none of them to Ga or In), ωB97M-V is off by a mean of 10 kJ/mol (3.1%), and passes the marks that were set beforehand.", "check_of_the_search": "Of 139 random reactions that were searched again, with 2.5 times the effort and other random starts, 0 of 263 species and 2 of 32 saddles came out over 4 kJ/mol lower. The largest fall in a barrier was 41 kJ/mol (13%). The reaction enthalpies moved by a mean of 0.1 kJ/mol (0.04%). That leaves out 1 whose repeat hadn't ended.", "products_less_reactants": {"enthalpy_at_298_K_kJ_per_mol": {"ωB97M-V": 535.0, "PBE0-D3(BJ)": 512.6, "r²SCAN-D4": 501.8, "ωB97M(2)": 532.1, "CCSD(T)": 529.8}, "agreement": "The 5 values agree on its sign. They span 33 kJ/mol, or 6% of ωB97M-V's.", "its_parts_kJ_per_mol": {"ωB97M-V electronic energy": 547.9, "spin–orbit shift": 0.0, "PBE0-D3(BJ) zero-point energy": -13.6, "heating to 298 K": 0.6}, "PBE0-D3(BJ)_entropy_at_298_K_J_per_mol_K": 207, "ωB97M-V_Gibbs_energy_at_1_bar_kJ_per_mol": {"298 K": 473, "500 K": 429, "700 K": 384}, "D3(BJ)_dispersion's_part_of_PBE0's_value_kJ_per_mol": 21.5}, "the_broken_bond_in_PBE0-D3(BJ)": {"ligand": "iPr-amd", "binds": "by 2 of its 2 possible donor atoms", "distances_Å": {"Al–N": [1.893, 1.895]}, "sum_of_those_bonds'_orders": 1.0, "ligand's_intrinsic_charge_e": -0.24, "ligand's_Bader_charge_e": -0.78, "electronic_energy_to_part_the_unrelaxed_fragments_kJ_per_mol": 563, "their_relaxation_afterwards_kJ_per_mol": {"the rest": -1, "the ligand": -38}}, "ceilings_on_the_rate": {"method": "A rough ceiling, as no path was searched: the equilibrium constant, times the rate at which the two products would rejoin if every collision of hard spheres 5 Å across did so, and at most kT/h. A barrier to rejoining, a change of spin or the need to line up makes the real rate lower, perhaps by powers of ten. It's the forward rate alone, in the high-pressure limit, so a small molecule at a reactor's pressure can be far slower, and a surface far faster. The rates aren't checked against measurements, and an error of 10 kJ/mol changes one 8-fold at 300 °C. The methods share their entropies, whose error can be tenfold too, and isn't in the spread.", "200 °C": {"log10_of_the_rate_per_s": {"ωB97M-V": -38.3, "PBE0-D3(BJ)": -35.8, "r²SCAN-D4": -34.6, "ωB97M(2)": -38.0, "CCSD(T)": -37.7}, "spread_across_methods_in_powers_of_ten": 3.7, "in_ωB97M-V": {"set_by": "the products' parting", "ΔH_kJ_per_mol": 534, "log10_of_the_prefactor_of_exp(−ΔH/RT)_per_s": 20.6}}, "300 °C": {"log10_of_the_rate_per_s": {"ωB97M-V": -27.9, "PBE0-D3(BJ)": -25.9, "r²SCAN-D4": -24.9, "ωB97M(2)": -27.7, "CCSD(T)": -27.5}, "spread_across_methods_in_powers_of_ten": 3.0, "in_ωB97M-V": {"set_by": "the products' parting", "ΔH_kJ_per_mol": 533, "log10_of_the_prefactor_of_exp(−ΔH/RT)_per_s": 20.6}}, "400 °C": {"log10_of_the_rate_per_s": {"ωB97M-V": -20.7, "PBE0-D3(BJ)": -18.9, "r²SCAN-D4": -18.1, "ωB97M(2)": -20.4, "CCSD(T)": -20.3}, "spread_across_methods_in_powers_of_ten": 2.6, "in_ωB97M-V": {"set_by": "the products' parting", "ΔH_kJ_per_mol": 531, "log10_of_the_prefactor_of_exp(−ΔH/RT)_per_s": 20.6}}}, "species": [{"species": "AlCl2(iPr-amd)", "name": "dichloro(N,N'-diisopropylacetamidinato)aluminium", "formula": "C8H17AlCl2N2", "spin": "singlet", "starts_relaxed": {"by the learned potential": 32, "by DFT, until clearly higher": 2}, "in_PBE0-D3(BJ)": {"bonds_to_the_centre": [{"ligand": "Cl", "count": 2, "distances_Å": {"Al–Cl": 2.111}, "bond_order": 0.88, "relaxed_force_constant_N_per_m": 234, "ligand's_intrinsic_charge_e": -0.4}, {"ligand": "iPr-amd", "count": 1, "binds": "by 2 of its 2 possible donor atoms", "distances_Å": {"Al–N": [1.893, 1.895]}, "sum_of_those_bonds'_orders": 1.0, "ligand's_intrinsic_charge_e": -0.24}], "angles_degrees": {"Cl–Al–Cl": [115], "Cl–Al–N": [115, 117], "N–Al–N": [70]}, "centre's_charge_e": {"intrinsic": 1.05, "Bader": 2.46}, "dipole_moment_D": 6.36, "highest_filled_level_eV": -6.74, "orbital_gap_eV": 6.19, "zero_point_energy_kJ_per_mol": 653.4, "entropy_at_298_K_J_per_mol_K": 550, "strongest_harmonic_infrared_bands_[cm⁻¹,km/mol]": [[554, 159], [605, 147], [1559, 200], [1569, 465], [3128, 138]], "atoms_Å": "Al 0.000 0.000 0.000; Cl 0.152 1.429 -1.546; Cl 0.363 0.734 1.946; C 2.221 -3.125 0.970; C 1.945 -2.477 -0.380; C 3.072 -1.545 -0.786; N 0.715 -1.719 -0.354; C -0.518 -2.209 -0.396; C -0.870 -3.635 -0.635; N -1.411 -1.249 -0.184; C -2.843 -1.390 -0.297; C -3.506 -0.424 0.669; C -3.303 -1.143 -1.728; H 3.157 -3.686 0.946; H 2.295 -2.357 1.743; H 1.421 -3.811 1.253; H 1.865 -3.264 -1.141; H 4.017 -2.087 -0.849; H 2.869 -1.084 -1.753; H 3.188 -0.749 -0.047; H -1.616 -3.713 -1.427; H 0.002 -4.222 -0.909; H -1.307 -4.061 0.271; H -3.123 -2.410 -0.008; H -3.247 0.606 0.410; H -3.178 -0.607 1.693; H -4.592 -0.518 0.626; H -2.835 -1.843 -2.423; H -4.386 -1.250 -1.812; H -3.029 -0.133 -2.039"}}, {"species": "AlCl2", "name": "aluminium dichloride", "formula": "AlCl2", "spin": "doublet", "⟨S²⟩_in_ωB97M-V": 0.751, "starts_relaxed": {"by the learned potential": 8, "by DFT, until clearly higher": 3}, "in_PBE0-D3(BJ)": {"bonds_to_the_centre": [{"ligand": "Cl", "count": 2, "distances_Å": {"Al–Cl": 2.101}, "bond_order": 1.0, "relaxed_force_constant_N_per_m": 241, "ligand's_intrinsic_charge_e": -0.36}], "angles_degrees": {"Cl–Al–Cl": [119]}, "centre's_charge_e": {"intrinsic": 0.72, "Bader": 1.63}, "centre's_intrinsic_spin_population": 0.83, "dipole_moment_D": 1.49, "highest_filled_level_eV": -6.72, "orbital_gap_eV": 3.38, "zero_point_energy_kJ_per_mol": 7.0, "entropy_at_298_K_J_per_mol_K": 290, "strongest_harmonic_infrared_bands_[cm⁻¹,km/mol]": [[144, 7], [456, 46], [571, 169]], "atoms_Å": "Al 0.000 0.000 0.000; Cl 0.997 0.455 -1.792; Cl 0.917 -1.303 1.369"}}, {"species": "iPr-amd", "name": "the neutral radical of the N,N'-diisopropylacetamidinato ligand", "formula": "C8H17N2", "smiles": "CC([N]C(C)C)=NC(C)C", "spin": "doublet", "⟨S²⟩_in_ωB97M-V": 0.785}], "run_times": ["search over shapes, conformers and spins, with the learned potential OrbMol-v2, 3 runs (3 to 30 atoms): 9 to 326 s each on 4 vCPUs (AMD EPYC).", "PBE0-D3(BJ) relaxations and vibrations, in the DFT code (30 atoms): 395 s on 16 vCPUs (AMD EPYC).", "single points in four functionals, with PBE0's charges and bond orders, in the DFT code (30 atoms): 176 s on 16 vCPUs (AMD EPYC).", "PBE0-D3(BJ) relaxations and vibrations, in the DFT code (3 atoms): 31 s on 4 vCPUs (AMD EPYC).", "single points in four functionals, with PBE0's charges and bond orders, in the DFT code (3 atoms): 10 s on 4 vCPUs (AMD EPYC).", "PBE0-D3(BJ) relaxations and vibrations, in the DFT code (27 atoms): 157 s on 8 vCPUs (AMD EPYC).", "single points in four functionals, with PBE0's charges and bond orders, in the DFT code (27 atoms): 99 s on 8 vCPUs (AMD EPYC).", "CCSD(T) in a triple-zeta basis, and MP2 in a quadruple-zeta one, in the DFT code (30 atoms): 68 s on one H100.", "CCSD(T) in a triple-zeta basis, and MP2 in a quadruple-zeta one, in the DFT code (3 atoms): 8 s on 4 vCPUs (AMD EPYC).", "CCSD(T) in a triple-zeta basis, and MP2 in a quadruple-zeta one, in the DFT code (27 atoms): 72 s on one H200.", "PBE0-D3(BJ) single points of the two unrelaxed fragments, in the DFT code (27 atoms): 17 s on 8 vCPUs (AMD EPYC)."]}